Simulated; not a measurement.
{"series": "Ions by the loss of Br from SiFₙBr2, in the gas", "what_changes": "the number of F ligands, n", "about": "These values are gathered from the members' own records, and the series may have further members that aren't given here. A pair of members is compared in the methods that have both. The methods disagree on it if two put it in opposite orders, each by more than any stated margin, and it's otherwise too close to tell if one is within that margin. Signs are counted likewise. A percentage is null where the mean size is within the margin. Agreement between methods doesn't show that they're right.", "quantities": [{"quantity": "the threshold at 0 K of dissociative attachment, with the electron on what is lost, in eV", "methods_and_checks": ["A threshold is the least energy that an electron has to bring for the parts at rest, with no barrier or resonance calculated, and a negative one means that the step gives out energy. Single points in PySCF, in a triple-zeta basis with diffuse functions (quadruple zeta for CCSD(T)), on ωB97X-D3(BJ) structures, with a shared spin–orbit shift and, unless the value is vertical, zero-point energy. A member may never have been made. Each ion has the lowest form that any start reached. Other isomers weren't searched for, and may lie lower. Thresholds of attachment aren't checked against measurements."], "members": [{"member": "e⁻ + SiBr2 → SiBr + Br⁻", "ωB97M-V": 0.47, "PBE0-D3(BJ)": 0.43, "r²SCAN-D4": 0.4, "B2GP-PLYP-D3(BJ)": 0.42, "CCSD(T)": 0.36}, {"member": "e⁻ + SiFBr2 → SiFBr + Br⁻", "ωB97M-V": -1.37, "PBE0-D3(BJ)": -1.0, "r²SCAN-D4": -0.9, "B2GP-PLYP-D3(BJ)": -1.14, "CCSD(T)": -1.26}, {"member": "e⁻ + SiF2Br2 → SiF2Br + Br⁻", "ωB97M-V": 0.85, "PBE0-D3(BJ)": 0.74, "r²SCAN-D4": 0.68, "B2GP-PLYP-D3(BJ)": 0.79, "CCSD(T)": 0.83}], "agreement": {"margin": 0.05, "all methods": {"on_each_member's_sign": {"agree": 3, "disagree": 0}, "on_each_pair's_order": {"agree": 3, "disagree": 0}}, "PBE0-D3(BJ) against ωB97M-V": {"on_each_member's_sign": {"agree": 3, "disagree": 0}, "on_each_pair's_order": {"agree": 3, "disagree": 0}, "mean_difference": 0.0733, "mean_absolute_difference_as_percent_of_the_mean_size": 19.3, "mean_absolute_difference_in_changes_between_members_as_percent_of_their_mean_size": 21.6}, "r²SCAN-D4 against ωB97M-V": {"on_each_member's_sign": {"agree": 3, "disagree": 0}, "on_each_pair's_order": {"agree": 3, "disagree": 0}, "mean_difference": 0.0767, "mean_absolute_difference_as_percent_of_the_mean_size": 26.4, "mean_absolute_difference_in_changes_between_members_as_percent_of_their_mean_size": 28.8}, "B2GP-PLYP-D3(BJ) against ωB97M-V": {"on_each_member's_sign": {"agree": 3, "disagree": 0}, "on_each_pair's_order": {"agree": 3, "disagree": 0}, "mean_difference": 0.04, "mean_absolute_difference_as_percent_of_the_mean_size": 12.6, "mean_absolute_difference_in_changes_between_members_as_percent_of_their_mean_size": 13.1}, "CCSD(T) against ωB97M-V": {"on_each_member's_sign": {"agree": 3, "disagree": 0}, "on_each_pair's_order": {"agree": 3, "disagree": 0}, "mean_difference": -0.00667, "mean_absolute_difference_as_percent_of_the_mean_size": 8.9, "mean_absolute_difference_in_changes_between_members_as_percent_of_their_mean_size": 9.9}}}, {"quantity": "the threshold at 0 K of dissociative ionisation, in eV", "methods_and_checks": ["A threshold is the least energy that an electron has to bring for the parts at rest, with no barrier or resonance calculated, and a negative one means that the step gives out energy. Single points in PySCF, in a triple-zeta basis with diffuse functions (quadruple zeta for CCSD(T)), on ωB97X-D3(BJ) structures, with a shared spin–orbit shift and, unless the value is vertical, zero-point energy. A member may never have been made. Each ion has the lowest form that any start reached. Other isomers weren't searched for, and may lie lower. The check that follows covers only the members that are marked as within it. On 16 measured thresholds of dissociative ionisation (of halomethanes, three hydrides and three carbonyls), ωB97M-V is off by a mean of 0.25 eV (2.1%), which passes the limit of 3% that was set beforehand, as do its trends."], "members": [{"member": "e⁻ + SiBr2 → SiBr⁺ + Br + 2 e⁻", "ωB97M-V": 10.8, "PBE0-D3(BJ)": 11.08, "r²SCAN-D4": 11.15, "B2GP-PLYP-D3(BJ)": 10.88, "CCSD(T)": 10.89}, {"member": "e⁻ + SiFBr2 → SiFBr⁺ + Br + 2 e⁻", "ωB97M-V": 11.75, "PBE0-D3(BJ)": 11.98, "r²SCAN-D4": 12.02, "B2GP-PLYP-D3(BJ)": 11.84, "CCSD(T)": 11.87}, {"member": "e⁻ + SiF2Br2 → SiF2Br⁺ + Br + 2 e⁻", "ωB97M-V": 12.38, "PBE0-D3(BJ)": 12.5, "r²SCAN-D4": 12.53, "B2GP-PLYP-D3(BJ)": 12.39, "CCSD(T)": 12.44}], "agreement": {"margin": 0.05, "all methods": {"on_each_member's_sign": {"agree": 3, "disagree": 0}, "on_each_pair's_order": {"agree": 3, "disagree": 0}}, "PBE0-D3(BJ) against ωB97M-V": {"on_each_member's_sign": {"agree": 3, "disagree": 0}, "on_each_pair's_order": {"agree": 3, "disagree": 0}, "mean_difference": 0.21, "mean_absolute_difference_as_percent_of_the_mean_size": 1.8, "mean_absolute_difference_in_changes_between_members_as_percent_of_their_mean_size": 10.1}, "r²SCAN-D4 against ωB97M-V": {"on_each_member's_sign": {"agree": 3, "disagree": 0}, "on_each_pair's_order": {"agree": 3, "disagree": 0}, "mean_difference": 0.257, "mean_absolute_difference_as_percent_of_the_mean_size": 2.2, "mean_absolute_difference_in_changes_between_members_as_percent_of_their_mean_size": 12.7}, "B2GP-PLYP-D3(BJ) against ωB97M-V": {"on_each_member's_sign": {"agree": 3, "disagree": 0}, "on_each_pair's_order": {"agree": 3, "disagree": 0}, "mean_difference": 0.06, "mean_absolute_difference_as_percent_of_the_mean_size": 0.5, "mean_absolute_difference_in_changes_between_members_as_percent_of_their_mean_size": 5.1}, "CCSD(T) against ωB97M-V": {"on_each_member's_sign": {"agree": 3, "disagree": 0}, "on_each_pair's_order": {"agree": 3, "disagree": 0}, "mean_difference": 0.09, "mean_absolute_difference_as_percent_of_the_mean_size": 0.8, "mean_absolute_difference_in_changes_between_members_as_percent_of_their_mean_size": 3.8}}}, {"quantity": "the threshold at 0 K of dissociative attachment, with the electron on what remains, in eV", "methods_and_checks": ["A threshold is the least energy that an electron has to bring for the parts at rest, with no barrier or resonance calculated, and a negative one means that the step gives out energy. Single points in PySCF, in a triple-zeta basis with diffuse functions (quadruple zeta for CCSD(T)), on ωB97X-D3(BJ) structures, with a shared spin–orbit shift and, unless the value is vertical, zero-point energy. A member may never have been made. Each ion has the lowest form that any start reached. Other isomers weren't searched for, and may lie lower. Thresholds of attachment aren't checked against measurements."], "members": [{"member": "e⁻ + SiBr2 → SiBr⁻ + Br", "ωB97M-V": 2.46, "PBE0-D3(BJ)": 2.27, "r²SCAN-D4": 2.25, "B2GP-PLYP-D3(BJ)": 2.36, "CCSD(T)": 2.27}, {"member": "e⁻ + SiFBr2 → SiFBr⁻ + Br", "ωB97M-V": 1.03, "PBE0-D3(BJ)": 1.21, "r²SCAN-D4": 1.33, "B2GP-PLYP-D3(BJ)": 1.18, "CCSD(T)": 1.09}, {"member": "e⁻ + SiF2Br2 → SiF2Br⁻ + Br", "ωB97M-V": 1.2, "PBE0-D3(BJ)": 1.36, "r²SCAN-D4": 1.48, "B2GP-PLYP-D3(BJ)": 1.35, "CCSD(T)": 1.33}], "agreement": {"margin": 0.05, "all methods": {"on_each_member's_sign": {"agree": 3, "disagree": 0}, "on_each_pair's_order": {"agree": 3, "disagree": 0}}, "PBE0-D3(BJ) against ωB97M-V": {"on_each_member's_sign": {"agree": 3, "disagree": 0}, "on_each_pair's_order": {"agree": 3, "disagree": 0}, "mean_difference": 0.05, "mean_absolute_difference_as_percent_of_the_mean_size": 11.3, "mean_absolute_difference_in_changes_between_members_as_percent_of_their_mean_size": 25.9}, "r²SCAN-D4 against ωB97M-V": {"on_each_member's_sign": {"agree": 3, "disagree": 0}, "on_each_pair's_order": {"agree": 3, "disagree": 0}, "mean_difference": 0.123, "mean_absolute_difference_as_percent_of_the_mean_size": 16.8, "mean_absolute_difference_in_changes_between_members_as_percent_of_their_mean_size": 35.7}, "B2GP-PLYP-D3(BJ) against ωB97M-V": {"on_each_member's_sign": {"agree": 3, "disagree": 0}, "on_each_pair's_order": {"agree": 3, "disagree": 0}, "mean_difference": 0.0667, "mean_absolute_difference_as_percent_of_the_mean_size": 8.5, "mean_absolute_difference_in_changes_between_members_as_percent_of_their_mean_size": 17.5}, "CCSD(T) against ωB97M-V": {"on_each_member's_sign": {"agree": 3, "disagree": 0}, "on_each_pair's_order": {"agree": 3, "disagree": 0}, "mean_difference": 0.0, "mean_absolute_difference_as_percent_of_the_mean_size": 8.1, "mean_absolute_difference_in_changes_between_members_as_percent_of_their_mean_size": 22.4}}}]}